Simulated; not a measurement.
{"formula": "Nb3RuIr2", "space_group": "Cmmm", "property": "electric field gradients and quadrupole couplings", "method": {"name": "r²SCAN", "program": "dft", "known_error": "These runs use's own PAW data, which differ from the ground state's."}, "notes": ["The gradients are for atoms at rest. Vzz is the tensor's principal value of largest size. A coupling is the size of eQVzz/h, for the isotope's tabulated quadrupole moment Q (Stone, IAEA, INDC(NDS)-0833, 2021). A site's number counts its element's sites in the structure's order.", "Spin–orbit coupling is left out, which can move the gradients at and beside Ir. In our tests it moved some heavy elements' by next to nothing, and Bi's in Bi₂Se₃ by over half."], "caution": "Some of these results are doubtful; see the notes after them.", "structure": {"cell": {"a": 4.103, "b": 12.307, "c": 3.763}, "sites": [["Nb", "2a", 0, 0, 0], ["Nb", "4i", 0, 0.3342, 0], ["Ru", "2c", 0.5, 0, 0.5], ["Ir", "4j", 0, 0.1681, 0.5]], "relaxed_in": "r²SCAN", "starting_structure": "a calculated one from the Alexandria database"}, "values": {"sites": {"Nb1": {"Vzz_1e21_V_per_m2": 1.04, "asymmetry": 0.88, "isotope": "93Nb", "quadrupole_coupling_size_MHz": 8.04, "highest_NQR_line_MHz": 1.25}, "Nb2": {"Vzz_1e21_V_per_m2": 0.9, "asymmetry": 0.65, "isotope": "93Nb", "quadrupole_coupling_size_MHz": 6.98, "highest_NQR_line_MHz": 1.12}, "Ru": {"Vzz_1e21_V_per_m2": 5.73, "asymmetry": 0.02, "isotope": "101Ru", "quadrupole_coupling_size_MHz": 63.8, "highest_NQR_line_MHz": 19.1}, "Ir": {"Vzz_1e21_V_per_m2": 9.24, "asymmetry": 0.0, "Vzz_axis": "along c", "isotope": "191Ir", "quadrupole_coupling_size_MHz": 182, "highest_NQR_line_MHz": 91.2}}}, "ground_state": {"method": "r²SCAN", "program": "dft", "energy_above_hull_meV_per_atom": 66, "magnetic_order": "none"}, "notes_on_the_results": {"notes": ["By Löwdin's projections in the DFT code, Ir's d orbitals hold 7.91 electrons, and dxy + dx²−y² − (dxz + dyz)/2 − dz² is 0.00, with z along the axis of Vzz. These counts move charge from anions to cations, so they compare only between sites with like neighbours, and to about 0.03 electron. A positive imbalance makes Vzz more positive, but uneven p orbitals, which aren't counted, often outweigh it.", "The gradient at Ir is less sure than the known error says.", "At Nb1, Nb2 and Ru, a coarser mesh of k-points may change the gradient by up to a quarter, or by 0.04 × 10²¹ V/m² where it is small.", "Where the asymmetry is near 1, Vzz's sign and axis say little."]}, "run_times": {"this_property": ["r²SCAN single point with electric field gradients (6 atoms, 4,200 k-points): 55 s on 4 vCPUs (Intel Xeon).", "r²SCAN single point with electric field gradients on a coarser k-mesh as a check (6 atoms, 1,944 k-points): 59 s on 4 vCPUs (Intel Xeon).", "r²SCAN single point (6 atoms, 864 k-points): 15 s on 4 vCPUs (AMD EPYC).", "Together these used 8.6 vCPU-minutes."]}}